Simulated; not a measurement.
{"formula": "BiF3", "space_group": "Cmcm", "property": "spin–orbit splittings at the band edges", "method": {"name": "r²SCAN with spin–orbit coupling", "program": "dft", "known_error": "In our tests on 11 semiconductors with no atom heavier than tellurium, r²SCAN's split-off energies were typically 5% under the measured ones (in Carrier and Wei, arXiv:cond-mat/0403409), while its gaps are usually too narrow, and its spin splittings have had only one test against measurement (Sakano et al., arXiv:1205.3005)."}, "notes": ["The bands, and so the gap, were made self-consistent with spin–orbit coupling, with no atom moved.", "The crystal has an inversion, which with time reversal keeps every level twofold, so no band's spins are split.", "Coordinates of k are in the reciprocal axes of the conventional cell.", "The remaining notes are on the crystal's structure and ground state.", "Without spin–orbit coupling, the gap in r²SCAN of a compound of Pb, Bi or Po can be far wider than the real one, as it is in PbTe and Bi₂Te₃.", "With spin–orbit coupling a gap in r²SCAN is usually too narrow, so it needn't be nearer the real one than the gap without."], "caution": "The crystal's structure or ground state is in some doubt; see the notes after the results.", "values": {"r²SCAN_gap_without_the_coupling_eV": 5.49, "r²SCAN_gap_with_the_coupling_eV": 4.61, "valence_top_at": "near k = (0.51, 0.03, 0.49)", "conduction_bottom_at": "near k = (0, 1, 0.33)", "valence_spin_splitting_meV": 0, "valence_spin_splitting_coefficient_α_eV_Å": 0, "conduction_spin_splitting_meV": 0, "conduction_spin_splitting_coefficient_α_eV_Å": 0}, "structure": {"cell": {"a": 3.818, "b": 7.868, "c": 7.248}, "sites": [["Bi", "4c", 0, 0.2494, 0.25], ["F", "4c", 0, 0.968, 0.25], ["F", "8f", 0, 0.3358, 0.5732]], "relaxed_in": "r²SCAN", "starting_structure": "a calculated one from the Alexandria database"}, "ground_state": {"method": "r²SCAN", "program": "dft", "energy_above_hull_meV_per_atom": 10, "magnetic_order": "none"}, "notes_on_the_results": {"notes": ["Without the coupling, neither edge is a threefold level that lies clear of the other bands, so no split-off energy is given.", "The remaining notes are on the crystal's structure and ground state.", "The crystal lies 10 meV per atom above another structure of this formula, in space group Pnma."]}, "run_times": {"this_property": ["r²SCAN+SOC single point with band energies (8 atoms, 108 k-points, with a search for the band edges over many further k-points): 7 s on 16 vCPUs (AMD EPYC)."]}}